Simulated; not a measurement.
{"formula": "CuAsSe2", "space_group": "Cm", "property": "orbital make-up of the electronic states", "method": {"name": "r²SCAN+rVV10, with Löwdin's projections of the states", "program": "our DFT code", "known_error": "In our tests on 61 crystals, our DFT code and VASP agreed within 0.05 eV on a centre and 1 point on a share nine times in ten, but another choice of orbitals often changes a share by 10 to 60% of itself, and typically moves a centre by 0.1 eV, or by 0.3 for an early metal's d and 0.7 for a metal's p."}, "notes": ["Our DFT code projects the states on free atoms' orbitals, made orthogonal by Löwdin's method, and our own script averages over energy, so counts and shares are approximate.", "A shell's centre is the mean energy of the middle 80% of its filled states, over all its element's atoms, and its marks are the means around their 10% and 90% points. Its count includes its share of the bonds, so a formally empty shell has one too.", "Energies are from the Fermi level, and states are counted down to −12 eV, or −17 for As 4s, As 4p and Se 4p. A shell may have gaps between its marks, so its centre is a mean and needn't be a level. Weight in a distant band can pull a mark far out, and the centre too.", "Densities of states are of both spins, and are converged to about 5%, except beside narrow peaks and in dips. Those at the Fermi level are averaged over about 0.1 eV, so beside a steep edge they take in its tail.", "The rest of the states lies in shells that aren't named, such as most elements' outer s, or in no orbital, as between the atoms. Most metals' empty p shells aren't projected on, so their neighbours' counts and shares take in part of that weight.", "These states are calculated without spin–orbit coupling, which would split Se 4p.", "The remaining notes are on the crystal's structure and ground state.", "r²SCAN+rVV10 puts Cu's and Ag's filled d levels too high, so such a compound's gap is typically 0.6 to 1.1 eV too narrow, and can close."], "caution": "The crystal's structure or ground state is in some doubt; see the notes after the results.", "structure": {"cell": {"a": 11.334, "b": 3.74, "c": 4.547, "beta": 94.95}, "sites": [["Cu", "2a", 0, 0, 0], ["As", "2a", 0.3642, 0, 0.6302], ["Se", "2a", 0.571, 0, 0.7468], ["Se", "2a", 0.8316, 0, 0.2536]], "relaxed_in": "r²SCAN+rVV10", "starting_structure": "a calculated one from the Alexandria database"}, "values": {"filled_shells": {"Cu 3d": {"electrons_per_atom": 9.7, "centre_eV": -2.45, "lower_mark_eV": -3.9, "upper_mark_eV": -1.3}, "As 4s": {"electrons_per_atom": 1.8, "centre_eV": -11.08, "lower_mark_eV": -15.3, "upper_mark_eV": -3.9}, "As 4p": {"electrons_per_atom": 2.9, "centre_eV": null, "lower_mark_eV": null, "upper_mark_eV": -1.8}, "Se 4p": {"electrons_per_atom": 4.4, "centre_eV": -3.5, "lower_mark_eV": -6.5, "upper_mark_eV": -1.0}}, "states_at_the_fermi_level_per_eV_per_atom": 0.093, "mean_states_per_eV_per_atom_in_ranges_from_the_fermi_level": {"−1.5 to 0 eV": 0.52, "−0.3 to 0 eV": 0.12, "0 to 0.3 eV": 0.087, "0 to 1.5 eV": 0.25}, "shares_at_the_fermi_level_percent": {"Se 4p": 44, "As 4p": 24, "Cu 3d": 22, "As 4s": 1, "the rest": 8}, "states_at_the_fermi_level_per_eV_per_atom_of_its_element": {"Cu 3d": 0.083, "As 4s": 0.003, "As 4p": 0.09, "Se 4p": 0.082}}, "ground_state": {"method": "r²SCAN+rVV10", "program": "our DFT code", "energy_above_hull_meV_per_atom": 116, "magnetic_order": "none"}, "notes_on_the_results": {"notes": ["Part of As 4p lies far down, among the s bands, which pull its lower mark down to −10.8 eV, and can pull its centre too, which comes out at −4.57 eV, so neither is given as a value.", "Within 1.5 eV of the Fermi level the density of states, per eV and atom and averaged over about 0.1 eV, is highest (0.81) at −1.00 eV. Within 1.5 eV of the Fermi level it is lowest (0.069) at +0.05 eV.", "The remaining notes are on the crystal's structure and ground state.", "Another structure of this formula, one built by analogy with a form of CuSbSe₂, in space group Pnma, lies 93 meV per atom below the crystal."]}, "run_times": {"this_property": ["Our DFT code, r²SCAN+rVV10 single point with density of states (4 atoms, 800 k-points, 5,415-point k-mesh for the density of states): 1.7 min on 16 vCPUs (Intel Xeon)."]}}